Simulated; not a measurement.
{"formula": "Sr2Al2GeO7", "space_group": "P2_1", "property": "spin–orbit splittings at the band edges", "method": {"name": "r²SCAN with spin–orbit coupling", "program": "dft", "known_error": "In our tests on 11 semiconductors with no atom heavier than tellurium, r²SCAN's split-off energies were typically 5% under the measured ones (in Carrier and Wei, arXiv:cond-mat/0403409), while its gaps are usually too narrow, and its spin splittings have had only one test against measurement (Sakano et al., arXiv:1205.3005)."}, "notes": ["The bands, and so the gap, were made self-consistent with spin–orbit coupling, with no atom moved.", "Coordinates of k are in the reciprocal axes of the conventional cell.", "The remaining notes are on the crystal's structure and ground state.", "The gap in r²SCAN is typically 20 to 30% too narrow, by our tests."], "values": {"r²SCAN_gap_without_the_coupling_eV": 4.32, "r²SCAN_gap_with_the_coupling_eV": 4.31, "valence_top_at": "near k = (0.48, 0, −0.13)", "conduction_bottom_at": "Γ", "valence_spin_splitting_meV": 10, "valence_spin_splitting_coefficient_α_eV_Å": 0.06, "conduction_spin_splitting_meV": 0, "conduction_spin_splitting_coefficient_α_eV_Å": "under 0.05"}, "structure": {"cell": {"a": 5.337, "b": 7.921, "c": 7.93, "beta": 90.72}, "sites": [["Sr", "2a", 0.0058, 0, 0.3988], ["Sr", "2a", 0.0176, 0.3219, 0.0749], ["Al", "2a", 0.4681, 0.5225, 0.8949], ["Al", "2a", 0.4991, 0.6673, 0.25], ["Ge", "2a", 0.4644, 0.8097, 0.6082], ["O", "2a", 0.2101, 0.0236, 0.111], ["O", "2a", 0.2135, 0.3069, 0.3924], ["O", "2a", 0.3114, 0.7452, 0.4184], ["O", "2a", 0.3182, 0.335, 0.8236], ["O", "2a", 0.3187, 0.0051, 0.6519], ["O", "2a", 0.3237, 0.5744, 0.0874], ["O", "2a", 0.3295, 0.6747, 0.7572]], "relaxed_in": "r²SCAN", "starting_structure": "a guess, made by putting other elements into another crystal's structure, and relaxing or resizing it with learned potentials"}, "ground_state": {"method": "r²SCAN", "program": "dft", "energy_above_hull_meV_per_atom": 0, "magnetic_order": "none"}, "notes_on_the_results": {"notes": ["Without the coupling, neither edge is a threefold level that lies clear of the other bands, so no split-off energy is given.", "Spins at the valence edge: the band's two branches lie 10 meV apart. The edge lies 0.102 Å⁻¹ from the zone-boundary point k = (0.5, 0, 0), where time reversal makes them meet, and 3.3 meV higher than the band there. Near that point they part by 2αk, with a linear coefficient α of 0.06 eV Å along [2 0 3] and next to nothing across it. The spins keep mostly to one axis, along [1 0 0]. Their component along it makes up 100% of their squared length, with each direction of k weighted by its splitting squared. Rashba's pattern makes up 41% of the spins' squared length, with the same weights.", "Spins at the conduction edge: the band's two branches lie within 1 meV of each other. Near Γ they have no splitting that is linear in k, or one with a coefficient under 0.05 eV Å."]}, "run_times": {"this_property": ["r²SCAN+SOC single point with band energies (24 atoms, 24 k-points, with a search for the band edges over many further k-points): 1.8 min on 16 vCPUs (AMD EPYC)."]}}